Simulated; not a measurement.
{"formula": "PrTm3S6", "space_group": "P2_1/m", "property": "orbital make-up of the electronic states", "method": {"name": "r²SCAN, with Löwdin's projections of the states", "program": "our DFT code", "known_error": "In our tests on 61 crystals, our DFT code and VASP agreed within 0.05 eV on a centre and 1 point on a share nine times in ten, but another choice of orbitals often changes a share by 10 to 60% of itself, and typically moves a centre by 0.1 eV, or by 0.3 for an early metal's d and 0.7 for a metal's p."}, "notes": ["Our DFT code projects the states on free atoms' orbitals, made orthogonal by Löwdin's method, and our own script averages over energy, so counts and shares are approximate.", "A shell's centre is the mean energy of the middle 80% of its filled states, over all its element's atoms, and its marks are the means around their 10% and 90% points. Its count includes its share of the bonds, so a formally empty shell has one too.", "Energies are from the valence-band top, and states are counted down to −17 eV. A shell may have gaps between its marks, so its centre is a mean and needn't be a level. Weight in a distant band can pull a mark far out, and the centre too.", "The shares of the highest filled and the lowest empty state are means over any states that are degenerate with them. Those within 0.3 eV can differ, since a flatter band nearby can outweigh that state.", "The rest of the states lies in shells that aren't named, such as most elements' outer s, or in no orbital, as between the atoms. Most metals' empty p shells aren't projected on, so their neighbours' counts and shares take in part of that weight.", "The d shells of Pr and Tm are wide enough to take in part of the neighbours' states, so their weight in the filled states can be too high.", "The remaining notes are on the crystal's structure and ground state.", "Pr and Tm are calculated as trivalent, with their 4f electrons held in the core, so those moments and levels are left out. Their PAW files are pslibrary's, regenerated with an added f projector that was set by agreement with VASP.", "Tm's empty 4f level may really lie below the conduction band, and narrow the gap.", "The gap in r²SCAN is typically 20 to 30% too narrow, by our tests."], "values": {"filled_shells": {"Pr 5d": {"electrons_per_atom": 1.8, "centre_eV": null, "lower_mark_eV": null, "upper_mark_eV": -1.1}, "Tm 5d": {"electrons_per_atom": 1.8, "centre_eV": null, "lower_mark_eV": null, "upper_mark_eV": -1.3}, "S 3p": {"electrons_per_atom": 4.7, "centre_eV": -2.24, "lower_mark_eV": -3.7, "upper_mark_eV": -0.9}}, "shares_within_0.3_eV_of_the_valence_band_top_percent": {"S 3p": 93, "Tm 5d": 3, "Pr 5d": 1, "the rest": 3}, "shares_within_0.3_eV_of_the_conduction_band_bottom_percent": {"Pr 5d": 45, "Tm 5d": 37, "S 3p": 13, "the rest": 6}, "shares_of_the_highest_filled_state_percent": {"S 3p": 97, "Tm 5d": 1, "the rest": 3}, "shares_of_the_lowest_empty_state_percent": {"Pr 5d": 43, "Tm 5d": 38, "S 3p": 13, "the rest": 6}}, "structure": {"cell": {"a": 10.973, "b": 3.949, "c": 11.239, "beta": 108.91}, "sites": [["Pr", "2e", 0.0505, 0.25, 0.1965], ["Tm", "2e", 0.1616, 0.25, 0.5877], ["Tm", "2e", 0.4436, 0.25, 0.3333], ["Tm", "2e", 0.6792, 0.25, 0.0015], ["S", "2e", 0.121, 0.25, 0.9638], ["S", "2e", 0.3933, 0.25, 0.5571], ["S", "2e", 0.4777, 0.25, 0.1115], ["S", "2e", 0.731, 0.25, 0.7706], ["S", "2e", 0.8009, 0.25, 0.2514], ["S", "2e", 0.9182, 0.25, 0.5914]], "relaxed_in": "r²SCAN", "starting_structure": "a calculated one from the Materials Project"}, "ground_state": {"method": "r²SCAN", "program": "our DFT code", "energy_above_hull_meV_per_atom": 0, "magnetic_order_without_4f_moments": "none"}, "notes_on_the_results": {"notes": ["Part of Pr 5d lies far down, among the s bands, which pull its lower mark down to −10.9 eV, and can pull its centre too, which comes out at −3.31 eV, so neither is given as a value.", "Part of Tm 5d lies far down, among the s bands, which pull its lower mark down to −11.9 eV, and can pull its centre too, which comes out at −3.78 eV, so neither is given as a value."]}, "run_times": {"this_property": ["Our DFT code, r²SCAN single point with density of states (20 atoms, 63 k-points, 504-point k-mesh for the density of states): 53 s on 16 vCPUs (AMD EPYC)."]}}